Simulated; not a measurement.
{"formula": "CuAlO2", "space_group": "P6_3/mmc", "property": "point defect", "of": {"defect": "interstitial H"}, "method": {"name": "DD-RSH-CAM supercell at one k-point, with the atoms held where r²SCAN left them after a search in PBEsol, and corrected for its size", "program": "VASP 6.6.1, with our DFT code for the band gap and the permittivities, and pydefect 0.10.1 for the correction", "known_error": "Hydrogen's levels were 0.13 eV from measured ones on average in eight semiconductors, though in wide gaps it came out deep where a shallow state is also seen."}, "notes": ["Charges from +1 to −1 were calculated, in a supercell of 96 atoms whose images lie 9.9 Å apart. There, at one mean-value k-point, away from Γ, VASP relaxed eleven defect structures with PBEsol, and then, with r²SCAN, the best at each charge that the defect held. A relaxation stops, often at its first step in the second functional, once it is predicted to gain under 4 meV more in the first or 8 meV in the second, and that gain is counted. One that runs out of steps may have up to 50 meV left. The size correction (after Kumagai and Oba) uses a static permittivity of 6.7 to 10.2 by axis.", "Only its likeliest places were calculated, so a lower one may have been missed. Only the nearest neighbours are listed, so longer bonds may be left out.", "The remaining notes are on the crystal's structure and ground state.", "r²SCAN puts Cu's and Ag's filled d levels too high, so such a compound's gap is typically 0.8 to 1.5 eV too narrow, and can close."], "structure": {"cell": {"a": 2.845, "c": 11.295}, "sites": [["Cu", "2c", "1/3", "2/3", 0.25], ["Al", "2a", 0, 0, 0], ["O", "4f", "1/3", "2/3", 0.0853]], "relaxed_in": "r²SCAN", "starting_structure": "a measured one from the Crystallography Open Database"}, "values": {"host_band_gap_eV": 4.34, "stable_charges": [1, 0, -1], "transition_levels": [{"charges": "+1/0", "above_valence_band_eV": 0.81, "below_conduction_band_eV": 3.54}, {"charges": "0/-1", "above_valence_band_eV": 3.18, "below_conduction_band_eV": 1.17}]}, "ground_state": {"method": "r²SCAN", "program": "our DFT code", "energy_above_hull_meV_per_atom": 0, "magnetic_order": "none"}, "notes_on_the_results": {"notes": ["VASP then ran DD-RSH-CAM on three of the defect's structures and on the perfect cell, with the atoms held. Those are the states that were stable in r²SCAN or might become so, and the hybrid hasn't tested any other charge. The valence-band top is the perfect cell's highest level, moved by r²SCAN's step from its k-point to the true top, and the gap of 4.3 eV is DD-RSH-CAM's by our DFT code. DD-RSH-CAM's share of exact exchange falls from 100% at short range to 19% at long range, which is the inverse of the crystal's electronic permittivity, and is half way between at 0.3 Å. In our tests DD-RSH-CAM gives Cu₂O its measured gap, but makes those of CuCl, CuBr and CuI 0.5 to 0.8 eV too wide.", "As the Fermi level rises through the gap, the defect's charge goes from +1 to 0, then −1. (+1/0) lies 0.81 eV above the valence-band top and 3.54 eV below the conduction-band bottom. (0/−1) lies 3.18 eV above the valence-band top and 1.17 eV below the conduction-band bottom.", "Counting from the valence-band top, the study from r²SCAN's energies, in HSE06's gap of 3.5 eV, has (+1/0) at 1.25 eV; (0/−1) at 2.46 eV. That puts (+1/0) 2.24 eV and (0/−1) 1.03 eV below HSE06's conduction-band bottom.", "At a charge of +1, it has 3 Cu at 1.67 Å. At a charge of 0, with one unpaired electron and 65% of the atoms' spin on three Cu, it has 3 Cu at 1.67 Å. At a charge of −1, it has 3 Cu at 1.68 Å."]}, "run_times": {"this_property": ["Our DFT code, r²SCAN DFPT permittivity and Born charges with their ground state (8 atoms, 300 k-points, further k-points of its own for the field's response): 20 s on 4 vCPUs (Intel Xeon 6975P-C).", "Our DFT code, RPA@r²SCAN dielectric matrix at one q-point with its ground state (8 atoms, 9 k-points, 711 empty bands, 150 eV screening cutoff): 7 s on 4 vCPUs (AMD EPYC).", "Our DFT code, DD-RSH-CAM single point (8 atoms, 128 k-points): 5 s on 16 vCPUs (AMD EPYC 9R45).", "Our DFT code, DD-RSH-CAM's screened stand-in single point with band energies (8 atoms, 128 k-points, bands at 4 k-points): 27 s on 16 vCPUs (AMD EPYC).", "Our DFT code, r²SCAN single point (8 atoms, 128 k-points): 3 s on 4 vCPUs (AMD EPYC 9R45).", "Our DFT code, HSE06 single point with band energies (8 atoms, 128 k-points, bands at 4 k-points): 19 s on 16 vCPUs (Intel Xeon).", "Our DFT code, r²SCAN single point with band energies (8 atoms, 300 k-points, bands at 4 k-points): 5 s on 4 vCPUs (Intel Xeon 6975P-C).", "Our DFT code, r²SCAN DFPT Γ-point phonons, permittivity and Born charges with their ground state (8 atoms, 300 k-points, further k-points of its own for the field's response): 28 s on 4 vCPUs (AMD EPYC 9R45).", "pydefect, finite-size charge corrections, 13 runs: 2 to 3 s each on 4 vCPUs (AMD EPYC), summing to 37 s.", "Its runs, timed or not, include those on the perfect crystal, and the semilocal search for the defect's structures."]}}